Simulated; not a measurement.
{"formula": "Sc4Ag3", "space_group": "I4/mmm", "property": "optical response and colour of a metal", "method": {"name": "r²SCAN", "program": "dft", "known_error": "In our tests on 21 metals, its reflectance near 633 nm missed the measured one by 4 percentage points in the median, but by 19 to 28 in copper, TiN and AuAl₂, and in an earlier test by 38 in VN."}, "notes": ["The spectrum is that of independent particles, without local fields or spin–orbit coupling. The free electrons' damping isn't calculated, but taken as 0.1 eV. The transitions between bands are smeared by 0.1 eV, and their lifetimes, which would smooth peaks and dips, are left out.", "A reflectance is a flat surface's at normal incidence, and the colour is that of its mirror reflection in daylight. They and ε are means over polarisations. The film is free-standing and has that mean ε, and the sunlight is AM1.5G. The sphere is far smaller than the wavelength, and a value for a range is a mean over photon energy.", "r²SCAN puts the filled d bands of Ag too high, so any transitions from them begin too low, in a true metal by some tenths of an eV. These are the figures of the magnetic order that is given, and can change much with that order. The plasma energy and colour can be far off if the moments are false.", "The lowest plasmon is taken as the first energy at which ε₁ rises through zero with an ε₂ under 2, or under 5 if that zero is sharp. The strongest peak of energy loss can lie far higher. Over 8 eV ε₁ often grazes zero, so the plasmon can be many eV wide, and another zero could have counted. Its energy hasn't been tested against measurement.", "The remaining notes are on the crystal's structure and ground state.", "r²SCAN can give a metal moments that are too large, or that the real one lacks, and can choose the wrong order."], "caution": "The crystal's structure or ground state is in some doubt; see the notes after the results.", "values": {"unscreened_plasma_energy_of_free_electrons_eV": 3.52, "least_unscreened_plasma_energy_over_polarisations_eV": 2.18, "polarisation_of_plasmon_and_onset": "across c", "lowest_plasmon_eV": 11.38, "interband_onset_eV": null, "reflectance_percent": {"450 nm": 48, "550 nm": 50, "633 nm": 47, "650 nm": 48}, "permittivity_at_633_nm": {"ε1": 0.95, "ε2": 14}, "interband_ε2": {"0.5 eV": 36, "0.75 eV": 23, "1 eV": 24, "1.25 eV": 25, "1.5 eV": 18, "2 eV": 14, "3 eV": 9.6, "5 eV": 5.7}, "colour_CIELAB": {"L*": 75, "a*": -2, "b*": 1, "C*": 2}, "sunlight_absorbed_by_an_opaque_piece_percent": 47, "daylight_through_a_10_nm_film_percent": 30, "width_of_hyperbolic_range_eV": 0.0, "absorption_of_a_small_sphere_in_water_um2_per_um3": {"400 to 700 nm": 21, "700 to 1350 nm": 7.0}, "mean_interband_ε2_from_800_to_2500_nm": 24}, "structure": {"cell": {"a": 3.487, "c": 23.963}, "sites": [["Sc", "4e", 0, 0, 0.1566], ["Sc", "4e", 0, 0, 0.4301], ["Ag", "2a", 0, 0, 0], ["Ag", "4e", 0, 0, 0.2825]], "relaxed_in": "r²SCAN", "starting_structure": "a calculated one from the Alexandria database"}, "ground_state": {"method": "r²SCAN", "program": "dft", "energy_above_hull_meV_per_atom": 47, "magnetic_order": "ferromagnetic", "kind_of_order_is_decided_in_this_method": false}, "notes_on_the_results": {"notes": ["The free electrons' plasma energy is 3.52 eV (4.0 across c and 2.2 along c). The plasmon is given for light polarised across c, where the crystal conducts best. That polarisation's ε₁ first rises through zero at 0.88 eV, but with an ε₂ of 25 that is too damped to count as a plasmon. The lowest zero that is sharp, or has little loss, is the plasmon at 11.38 eV.", "Up to 8 eV, the mean ε₂ of the transitions between bands has a local peak of 7.8 at 5.6 eV. For light polarised across c, the ε₂ of the transitions between bands is already over 1 at 0.3 eV, the lowest energy that is looked at, so no onset is given. A clear window, in which it stays under 1 just above the plasmon, is looked for only where the plasmon lies under 5 eV.", "Between 0.5 and 5 eV, a small sphere of it in water absorbs with its most prominent peak at 4.28 eV, where its cross-section for each volume is 63 μm² per μm³ and ε is −1.2 + 5.2i for the polarisation that absorbs most. The sphere's plasmon needs ε₁ near −3.5 and a small ε₂.", "From 1.46 eV to 1.95 eV, ε₁ is negative for one polarisation and positive for another, and that is the widest of several such stretches. But to count as hyperbolic it has to be larger in size than ε₂ in both, and no such range is 0.05 eV wide. Within that stretch it comes nearest at 1.70 eV, where ε is −2.2 + 16i across c and 2.1 + 15i along c.", "The remaining notes are on the crystal's structure and ground state.", "The magnetic order is undecided, since the lowest states are too close to rank with confidence."]}, "run_times": {"this_property": ["r²SCAN single point with independent-particle optics (7 atoms, 784 k-points, 392-point k-mesh for the optics, 117 bands, k·p interpolation between the k-points, spin-polarised): 2.3 min on 4 vCPUs (AMD EPYC)."]}}